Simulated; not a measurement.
{"formula": "Na3SbS4", "space_group": "P-42_1c", "property": "relaxed structure and ground state", "method": {"name": "revPBE+D3", "program": "dft", "in_general": "The crystal is relaxed with density functional theory in a plane-wave PAW code, using revPBE+D3, with spin. That is revPBE, a GGA functional, with the D3(BJ) correction for dispersion forces. DFT starts from a learned potential's guess (PET-MAD or PET-OMat) where that lies near the starting structure, and from the starting structure too where the guess goes far. A few collinear magnetic orders are tried wherever a moment survives, and the relaxation keeps the starting symmetry unless such an order lowers it. All this is at 0 K, for perfectly ordered crystals, without zero-point energy, spin–orbit coupling or a Hubbard U."}, "structure": {"cell": {"a": 6.985, "c": 7.042}, "sites": [["Na", "2a", 0, 0, 0], ["Na", "4d", 0, 0.5, 0.0392], ["Sb", "2b", 0, 0, 0.5], ["S", "8e", 0.1829, 0.2071, 0.308]], "relaxed_in": "revPBE+D3", "starting_structure": "a measured one from the Crystallography Open Database", "before_relaxation": {"space_group": "P-42_1c", "cell": {"a": 7.165, "c": 7.29}, "sites": [["Na", "2a", 0, 0, 0], ["Na", "4d", 0, 0.5, 0.0601], ["Sb", "2b", 0, 0, 0.5], ["S", "8e", 0.1724, 0.2056, 0.3171]]}}, "values": {"volume_Å3_per_atom": 21.47, "density_g_per_cm3": 3.08, "formation_energy_eV_per_atom": -0.889, "band_gap_eV": 1.88, "least_direct_gap_eV": 1.88, "magnetic_order": "none"}, "measured": ["Measured at an unlisted temperature: a = 7.165 Å and c = 7.290 Å (Gamo et al., ACS Applied Energy Materials, 2021; COD 4518779). The relaxed volume is 8.2% smaller. In the measured cell, the relaxed fractional coordinates put every atom within 0.16 Å of its measured place."], "notes_on_the_results": {"notes": ["Relaxed Na₃SbS₄: space group P-42_1c, 16 atoms in the primitive cell, 21.47 Å³ per atom, 3.08 g/cm³", "Neighbours: Na1 has 8 S (4 at 2.90 and 4 at 3.30 Å) [NaS₈ triangular dodecahedron]. Na2 has 8 S (6 at 2.86 to 3.07 and 2 at 3.60 Å), 4 Na (2 at 3.50 and 2 at 3.52 Å) and 2 Sb at 3.50 Å [distorted NaS₈ triangular dodecahedron]. Sb has 4 S at 2.36 Å [SbS₄ tetrahedron]. S has 1 Sb at 2.36 Å and 6 Na at 2.86 to 3.60 Å.", "Formation energy: −0.889 eV per atom, from bcc Na (space group Im-3m), rhombohedral Sb (space group R-3m) and orthorhombic S₈ (space group Fddd).", "Magnetism: no moments survive from a start with parallel spins.", "Band gap (revPBE+D3): 1.88 eV, direct, at Γ."]}, "run_times": {"this_calculation": ["revPBE+D3 single point, 2 runs (16 atoms): 10 s (108 k-points) and 12 s (36 k-points, spin-polarised) on 4 vCPUs (AMD EPYC).", "revPBE+D3 relaxation (16 atoms, 36 k-points, 8 steps): 14 s on 4 vCPUs (AMD EPYC).", "revPBE+D3 single point with band energies, 2 runs (16 atoms, 36 k-points): 8 s (bands at 3 k-points) and 21 s (bands at 42 k-points) on 4 vCPUs (AMD EPYC).", "s-dftd3, D3 dispersion energies at several volumes (16 atoms): 1 s on 4 vCPUs (AMD EPYC).", "Together these used 4.4 vCPU-minutes."]}}